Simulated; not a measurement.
{"formula": "NaCaNpBr6", "space_group": "P-31c", "property": "effective masses", "method": {"name": "r²SCAN+rVV10 without spin–orbit coupling or phonons, as the bare bands' conductivity masses, averaged over each edge's carriers at 300 K", "program": "The DFT code and BoltzTraP2 26.3.1"}, "notes": ["A carrier's mass is the harmonic mean over directions.", "The distance to the next band is the least at one k-point, among the states within 0.1 eV of the edge.", "A density-of-states mass is that of one band with both spins which would hold as many carriers.", "Spin–orbit coupling splits a degenerate valence top, and can make the holes' density-of-states mass lighter.", "The moments are held in their order, which a real crystal may have lost at 300 K. Another order, even of nearly the same energy, can halve or double a heavy mass.", "Values are capped at 50 mₑ. A heavier mass is only rough, and the interpolation's noise can make it far too light.", "In reality an actinide's 5f bands are much changed by spin–orbit coupling and by correlation, which are left out, so the figures for any edge that is made of them are only a rough guide.", "The remaining notes are on the crystal's structure and ground state.", "A partly filled 5f shell has several states in r²SCAN, and a calculation can end in one that is up to 0.1 eV per atom above the lowest, with another gap and another ranking of the magnetic orders.", "The ground state's moments on neptunium are the spins alone, without the orbital moments that spin–orbit coupling brings. The real moments on neptunium, and their order, may be quite different, or they may vanish.", "r²SCAN puts the filled 5f levels of neptunium too high and the empty ones too low, so the real gap may be much wider than r²SCAN's, as it was by 1.5 to 2 eV in our tests of three dioxides.", "With spin–orbit coupling a gap in r²SCAN+rVV10 is usually too narrow, so it needn't be nearer the real one than the gap without.", "r²SCAN+rVV10 can choose the wrong magnetic order, or give one to a crystal that really has none."], "caution": "Some of these results are doubtful; see the notes after them.", "structure": {"cell": {"a": 7.34, "c": 12.711}, "sites": [["Na", "2b", 0, 0, 0], ["Ca", "2c", "1/3", "2/3", 0.25], ["Np", "2d", "2/3", "1/3", 0.25], ["Br", "12i", -0.0024, 0.342, 0.625]], "relaxed_in": "r²SCAN+rVV10", "starting_structure": "a calculated one from the Alexandria database"}, "values": {"electron_mass_mₑ": "over 50", "electron_masses_by_direction_mₑ": {"in the ab plane": "over 50", "along c": "over 50"}, "electron_density_of_states_mass_mₑ": 29, "effective_density_of_conduction_states_at_300_K_per_cm3": 3.9e+21, "conduction_bottom_at": "M", "distance_to_the_next_conduction_band_of_its_spin_eV": 0.0, "distance_to_the_conduction_bottom_of_the_other_spin_eV": 0.84, "hole_mass_mₑ": 37, "hole_masses_by_direction_mₑ": {"in the ab plane": 30, "along c": "over 50"}, "hole_density_of_states_mass_mₑ": 12, "effective_density_of_valence_states_at_300_K_per_cm3": 1.1e+21, "valence_top_at": "Γ", "distance_to_the_next_valence_band_of_its_spin_eV": 0.0, "distance_to_the_valence_top_of_the_other_spin_eV": 1.81}, "ground_state": {"method": "r²SCAN+rVV10", "program": "dft", "energy_above_hull_meV_per_atom": 46, "magnetic_order": "ferromagnetic", "kind_of_order_is_decided_in_this_method": false}, "notes_on_the_results": {"notes": ["Electrons, whose edge lies at M: 280 mₑ in the ab plane and 910 along c, with a harmonic mean of 370. Their density-of-states mass, that of one band with both spins which would hold as many carriers as all their valleys do, is 28.9 mₑ. At the edge's own wavevector, the next band of its spin lies 0.01 eV higher. Among the states within 0.1 eV of the edge, that vertical distance falls to zero. The other spin's edge lies about 0.84 eV higher.", "Holes, whose edge lies at Γ: 29.7 mₑ in the ab plane and 72 along c, with a harmonic mean of 36.9. Their density-of-states mass, that of one band with both spins which would hold as many carriers as all their valleys do, is 12.4 mₑ. Two bands of one spin meet at the edge, to within 5 meV. The other spin's edge lies about 1.81 eV lower.", "The gap of these bands, 1.96 eV, is well under HSE06's, 3.71, so their edges may be other states than the real ones, or have other shapes.", "The interpolation failed our checks on a uniform k-mesh of 144 points, so these masses are from one of 320, with any finer points near the band edges.", "A check of the slopes at some points suggests that the interpolation makes the electrons about 8% too heavy.", "A check of the slopes at some points suggests that the interpolation makes the holes about 10% too heavy.", "The remaining notes are on the crystal's structure and ground state.", "The magnetic order is undecided, since the lowest states are too close to rank with confidence. The spins lie 7.3 Å or more apart and hardly couple, so they would be paramagnetic at all but the lowest temperatures."], "on_the_method": {"known_error": "We have no test on magnets or on bands as narrow as its electrons' and holes', whose masses depend strongly on the functional, and whose real carriers often hop as small polarons."}}, "run_times": {"this_property": ["r²SCAN+rVV10 single point with band energies, 8 runs (18 atoms, 75 k-points, spin-polarised): from 53 s (bands at 46 k-points) to 5.3 min (bands at 320 k-points) on 16 vCPUs, summing to 21 min.", "BoltzTraP2, band interpolation and Boltzmann transport, 2 runs (18 atoms, 14 bands): 5 s (60 irreducible k-points) and 6 s (30 irreducible k-points) on 4 vCPUs.", "Together these used 5.7 vCPU-hours."]}}